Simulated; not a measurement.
{"formula": "Li2SrP2O7", "space_group": "R32", "property": "electric field gradients and quadrupole couplings", "method": {"name": "r²SCAN", "program": "dft", "known_error": "In our tests on 74 crystals, 83 quadrupole couplings of various elements lay typically 10% from the measured ones, and within 25% four times in five, though small ones can be far off."}, "notes": ["The gradients are for atoms at rest. Vzz is the tensor's principal value of largest size. A coupling is the size of eQVzz/h, for the isotope's tabulated quadrupole moment Q (Stone, IAEA, INDC(NDS)-0833, 2021). A site's number counts its element's sites in the structure's order.", "The remaining notes are on the crystal's structure and ground state.", "The gap in r²SCAN is typically 20 to 30% too narrow, by our tests."], "structure": {"cell": {"a": 5.232, "c": 21.573}, "sites": [["Li", "6c", 0, 0, 0.2433], ["Sr", "3a", 0, 0, 0], ["P", "6c", 0, 0, 0.4263], ["O", "3b", 0, 0, 0.5], ["O", "18f", 0.0243, 0.2901, 0.4064]], "relaxed_in": "r²SCAN", "starting_structure": "a calculated one from the Alexandria database"}, "values": {"sites": {"Li": {"Vzz_1e21_V_per_m2": 0.36, "asymmetry": 0.0, "Vzz_axis": "along c", "isotope": "7Li", "quadrupole_coupling_size_MHz": 0.352, "highest_NQR_line_MHz": 0.176}, "Sr": {"Vzz_1e21_V_per_m2": -4.95, "asymmetry": 0.0, "isotope": "87Sr", "quadrupole_coupling_size_MHz": 36.5, "highest_NQR_line_MHz": 6.09}, "P": {"Vzz_1e21_V_per_m2": 6.62, "asymmetry": 0.0}, "O1": {"Vzz_1e21_V_per_m2": 15.6, "asymmetry": 0.0, "isotope": "17O", "quadrupole_coupling_size_MHz": 9.66, "highest_NQR_line_MHz": 2.9}, "O2": {"Vzz_1e21_V_per_m2": 8.39, "asymmetry": 0.1, "isotope": "17O", "quadrupole_coupling_size_MHz": 5.19, "highest_NQR_line_MHz": 1.56}}}, "ground_state": {"method": "r²SCAN", "program": "dft", "energy_above_hull_meV_per_atom": 61, "magnetic_order": "none"}, "run_times": {"this_property": ["r²SCAN single point with electric field gradients (12 atoms, 245 k-points): 18 s on 4 vCPUs (Intel Xeon)."]}}